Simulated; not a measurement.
{"formula": "Hg2SO4", "space_group": "P2/c", "property": "relaxed structure and ground state", "method": {"name": "PBEsol", "program": "dft", "in_general": "The crystal is relaxed with density functional theory in a plane-wave PAW code, using PBEsol, a GGA functional, with spin. DFT starts from a learned potential's guess (PET-MAD or PET-OMat) where that lies near the starting structure, and from the starting structure too where the guess goes far. A few collinear magnetic orders are tried wherever a moment survives, and the relaxation keeps the starting symmetry unless such an order lowers it. All this is at 0 K, for perfectly ordered crystals, without zero-point energy, spin–orbit coupling, a Hubbard U or long-range dispersion forces."}, "structure": {"cell": {"a": 6.248, "b": 4.511, "c": 8.43, "beta": 92.43}, "sites": [["Hg", "4g", 0.3089, 0.0694, 0.0268], ["S", "2e", 0, 0.4352, 0.25], ["O", "4g", 0.0046, 0.2331, 0.1048], ["O", "4g", 0.1991, 0.3927, 0.7622]], "relaxed_in": "PBEsol", "starting_structure": "a measured one from the Crystallography Open Database", "before_relaxation": {"space_group": "P2/c", "cell": {"a": 6.277, "b": 4.429, "c": 8.36, "beta": 91.7}, "sites": [["Hg", "4g", 0.3068, 0.0529, 0.0203], ["S", "2e", 0, 0.4326, 0.25], ["O", "4g", 0.0038, 0.228, 0.1058], ["O", "4g", 0.1943, 0.3901, 0.7586]]}}, "values": {"volume_Å3_per_atom": 16.96, "density_g_per_cm3": 6.96, "formation_energy_eV_per_atom": -1.007, "band_gap_eV": 2.15, "least_direct_gap_eV": 2.85, "magnetic_order": "none"}, "measured": ["Measured at 295 K: a = 6.277 Å, b = 4.429 Å, c = 8.360 Å and β = 91.70° (Weil, Acta Crystallographica E, 2014; COD 2239823). The relaxed volume is 2.2% larger. In the measured cell, the relaxed fractional coordinates put every atom within 0.10 Å of its measured place."], "notes_on_the_results": {"notes": ["Relaxed Hg₂SO₄: space group P2/c, 14 atoms in the primitive cell, 16.96 Å³ per atom, 6.96 g/cm³", "Neighbours: Hg has 3 O (1 at 2.17, 1 at 2.60 and 1 at 2.73 Å) and 1 Hg at 2.53 Å [HgO₃, with angles of 70, 77 and 83°; 1 more O at 2.98 Å]. S has 4 O (2 at 1.47 and 2 at 1.53 Å). O1 has 1 S at 1.53 Å and 2 Hg at 2.17 and 2.60 Å. O2 has 1 S at 1.47 Å and 1 Hg at 2.73 Å (S–O–Hg 122°).", "The strongest bonds, judged by their lengths, form chains, and the shortest contact between those is Hg–O at 2.60 Å.", "Formation energy: −1.007 eV per atom, from solid Hg (space group R-3m), orthorhombic S₈ (space group Fddd) and O₂ molecules.", "Magnetism: no moments survive from a start with parallel spins.", "Band gap (PBEsol): 2.15 eV, indirect, from the zone-boundary point k = (0.5, 0.5, 0) to the zone-boundary point k = (0.5, 0, 0). The least direct gap is 2.85 eV, at a point near k = (0.5, 0.1, 0). Here k is in the reciprocal axes of the conventional cell."]}, "run_times": {"this_calculation": ["PBEsol single point (14 atoms, 48 k-points, spin-polarised): 8 s on 4 vCPUs (AMD EPYC).", "PBEsol relaxation (14 atoms, 48 k-points, 9 steps): 15 s on 4 vCPUs (AMD EPYC).", "PBEsol relaxation (14 atoms, 168 k-points, 2 steps): 8 s on 16 vCPUs (AMD EPYC).", "PBEsol single point with band energies, 5 runs (14 atoms, 48 k-points): from 5 s (bands at 10 k-points) to 11 s (bands at 94 k-points) on 4 vCPUs (AMD EPYC), summing to 32 s.", "Together these used 5.8 vCPU-minutes."]}}